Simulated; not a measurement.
{"formula": "CaAgZnIn", "space_group": "F-43m", "property": "orbital make-up of the electronic states", "method": {"name": "r²SCAN, with Löwdin's projections of the states", "program": "our DFT code", "known_error": "In our tests on 61 crystals, our DFT code and VASP agreed within 0.05 eV on a centre and 1 point on a share nine times in ten, but another choice of orbitals often changes a share by 10 to 60% of itself, and typically moves a centre by 0.1 eV, or by 0.3 for an early metal's d and 0.7 for a metal's p."}, "notes": ["Our DFT code projects the states on free atoms' orbitals, made orthogonal by Löwdin's method, and our own script averages over energy, so counts and shares are approximate.", "A shell's centre is the mean energy of the middle 80% of its filled states, over all its element's atoms, and its marks are the means around their 10% and 90% points. Its count includes its share of the bonds, so a formally empty shell has one too.", "In our tests against measurement (in arXiv:1505.05245 and arXiv:2007.11150), r²SCAN put the d states of Zn and Cd 1.6 to 3.2 eV too high.", "Energies are from the Fermi level, and states are counted down to −12 eV, or −17 for Zn 3d, In 5s and In 5p. A shell may have gaps between its marks, so its centre is a mean and needn't be a level. Weight in a distant band can pull a mark far out, and the centre too.", "Densities of states are of both spins, and are converged to about 5%, except beside narrow peaks and in dips. Those at the Fermi level are averaged over about 0.1 eV, so beside a steep edge they take in its tail.", "The rest of the states lies in shells that aren't named, such as most elements' outer s, or in no orbital, as between the atoms. Most metals' empty p shells aren't projected on, so their neighbours' counts and shares take in part of that weight.", "The empty d shell of Ca is projected on for the shares, and not for the counts.", "The d shell of Ca is wide enough to take in part of the neighbours' states, so its weight at the Fermi level can be too high.", "These states are calculated without spin–orbit coupling, which would split In 5p."], "structure": {"cell": {"a": 6.936}, "sites": [["Ca", "4a", 0, 0, 0], ["Ag", "4c", 0.25, 0.25, 0.25], ["Zn", "4d", 0.75, 0.75, 0.75], ["In", "4b", 0.5, 0.5, 0.5]], "relaxed_in": "r²SCAN", "starting_structure": "a calculated one from the Alexandria database"}, "values": {"filled_shells": {"Ag 4d": {"electrons_per_atom": 9.9, "centre_eV": -5.12, "lower_mark_eV": -5.6, "upper_mark_eV": -4.5}, "Zn 3d": {"electrons_per_atom": 10.0, "centre_eV": -7.53, "lower_mark_eV": -7.7, "upper_mark_eV": -7.4}, "In 5s": {"electrons_per_atom": 1.5, "centre_eV": -5.72, "lower_mark_eV": -7.9, "upper_mark_eV": -2.0}, "In 5p": {"electrons_per_atom": 3.4, "centre_eV": -2.32, "lower_mark_eV": -5.6, "upper_mark_eV": -0.4}}, "states_at_the_fermi_level_per_eV_per_atom": 0.29, "mean_states_per_eV_per_atom_in_ranges_from_the_fermi_level": {"−1.5 to 0 eV": 0.39, "−0.3 to 0 eV": 0.33, "0 to 0.3 eV": 0.27, "0 to 1.5 eV": 0.31}, "shares_at_the_fermi_level_percent": {"In 5p": 36, "Ca 3d": 35, "Ag 4d": 3, "In 5s": 2, "the rest": 23}, "states_at_the_fermi_level_per_eV_per_atom_of_its_element": {"Ca 3d": 0.41, "Ag 4d": 0.036, "Zn 3d": 0.005, "In 5s": 0.024, "In 5p": 0.42}}, "ground_state": {"method": "r²SCAN", "program": "our DFT code", "energy_above_hull_meV_per_atom": 85, "magnetic_order": "none"}, "notes_on_the_results": {"notes": ["Within 1.5 eV of the Fermi level the density of states, per eV and atom and averaged over about 0.1 eV, is highest (0.51) at +1.25 eV. Within 1.5 eV of the Fermi level it is lowest (0.22) at +0.60 eV."]}, "run_times": {"this_property": ["Our DFT code, r²SCAN single point with density of states, 2 runs (4 atoms, 9×9×9 k-mesh, 16×16×16 k-mesh for the density of states): 15 to 17 s each on 4 vCPUs (AMD EPYC).", "Of these, the runs added for the analysis of the shells (methods run: r²SCAN) used 68 vCPU-seconds.", "Of these, the runs added for the analysis of the Fermi level (methods run: r²SCAN) used 60 vCPU-seconds.", "A calculation may also rest on runs that weren't added for it."]}}